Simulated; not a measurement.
{"formula": "Na3WO4Cl", "space_group": "P4/nmm", "property": "each d shell's own U and V, and the gap and moments with them", "method": {"name": "linear response for U and V in r²SCAN, starting from the crystal as relaxed in r²SCAN", "program": "dft", "settings": {"element": "W"}, "run_in": "r²SCAN+U+V", "as_run": ["The DFT code calculated U and V by linear response in r²SCAN, without spin and with no atom moved, and repeated that until they were self-consistent."], "by_quantity": ["band gap: r²SCAN with its own U and V"], "in_general": "U, the repulsion within a d shell, and V, that with the ligands' p shells, come from their occupations' response to shifted levels, self-consistently in r²SCAN, on the ground state's structure and magnetic order. A U belongs to its functional and orbitals, here the 2+ ions'. Gaps missed measured ones by 0.4 eV on average in chlorides, bromides and chalcogenides, and 1 in oxides. MnF₂'s is over 3 eV too narrow. The DFT code calculates the states, their responses and each U and V. Our own scripts take means, gaps and orbitals' shares from its outputs, and the middle of any V that it gives only as a range.", "caveats": ["U and V are calculated, but the orbitals on which they act were chosen here partly for giving gaps nearer to some measured ones, perhaps including this crystal's."]}, "notes": ["The DFT code calculated U and V by linear response in r²SCAN, without spin and with no atom moved, and repeated that until they were self-consistent."], "structure": {"origin_choice": 2, "cell": {"a": 7.466, "c": 5.31}, "sites": [["Na", "2c", 0.25, 0.25, 0.3536], ["Na", "4d", 0, 0, 0], ["W", "2b", 0.75, 0.25, 0.5], ["O", "8i", 0.25, 0.5593, 0.298], ["Cl", "2c", 0.25, 0.25, 0.8386]], "relaxed_in": "r²SCAN", "starting_structure": "a measured one from the Crystallography Open Database"}, "values": {"mean_U_by_linear_response_in_r²SCAN_in_eV": 2.14, "mean_V_to_the_ligands_by_linear_response_in_r²SCAN_in_eV": 0.83, "band_gap_by_r²SCAN+U+V_in_eV": 5.4, "band_gap_by_r²SCAN+U_with_its_own_U_and_no_V_in_eV": 5.3, "largest_moment_of_an_atom_by_r²SCAN+U+V_in_μB": 0}, "notes_on_the_results": {"notes": ["U: W 2.14 eV. V: W–O 0.83 eV at 1.78 Å.", "Raising the d levels of one W atom drives electrons out of its shell at 0.392 per eV with the potential held, and at 0.170 once the other electrons have responded. U is roughly the difference of those two rates' reciprocals.", "Occupations of the natural d orbitals, out of 1: W, 3.68 electrons, 0.38 × 3, 0.35 × 2 of each spin.", "Band gap: U and V give 5.40 eV, the same U alone gives 5.30 eV, and plain r²SCAN gives 5.29 eV.", "Within 0.3 eV of the k-mesh's band edges, the valence band is 88% O p and 10% Cl p, and the conduction band 10% W d, 3% O p and 87% other orbitals. Here d is counted on the 2+ ions' orbitals, and the other orbitals are all the rest, such as s bands and the other cations' empty shells."]}, "run_times": {"this_calculation": ["r²SCAN+U+V self-consistent Hubbard parameters by DFPT with ground states and bands (18 atoms, 8 k-points, 8-point q-mesh): 5.0 min on 16 vCPUs (Intel Xeon)."]}}